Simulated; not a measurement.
{"material": "amorphous In₇₇Sn₁₇Ga₆ oxide", "nominal_atomic_percent": {"Ga": 2.32, "In": 29.79, "O": 61.32, "Sn": 6.58}, "how_its_cells_were_made": "The learned potential PET-MAD-S 1.6 cooled 6 melts of about 101 atoms (starting temperature 3100 to 3600 K) at 73 to 210 K/ps, with its pressure corrected to DFT's, to 45% of their starting temperature, and then to 300 K in a few ps. VASP, in r²SCAN+rVV10 without spin, then relaxed each glass's atoms and volume at 0 K. Springs kept the hot anions from pairing. So fast a quench leaves more disorder than a real glass has, and the composition may really crystallise or unmix.", "cell": "Number 6 of 6. One cell's values scatter about the glass's.", "atoms_in_the_cell": {"Ga": 2, "In": 30, "O": 62, "Sn": 7}, "structure": {"method": "A learned potential's quench, last relaxed in r²SCAN+rVV10 by our DFT code.", "cubic_cell_side_angstrom": 10.854, "positions_angstrom": {"Ga": [[8.83, 7.56, 4.61], [10.6, 0.04, 7.19]], "In": [[1.32, 5.23, 10.64], [0.59, 5.83, 2.94], [1.74, 3.02, 8.09], [8.48, 10.48, 9.71], [8.88, 5.65, 0.03], [0.66, 7.46, 8.2], [7.48, 2.46, 0.3], [1.9, 0.14, 2.48], [3.05, 0.59, 5.71], [5.35, 0.31, 8.53], [5.31, 5.02, 1.49], [5.56, 5.9, 4.78], [9.12, 10.58, 2.35], [5.52, 10.54, 1.15], [9.63, 2.62, 8.76], [2.94, 3.43, 3.78], [1.08, 8.88, 5.02], [10.68, 2.59, 0.98], [4.09, 8.27, 7.19], [5.96, 1.94, 3.38], [6.08, 9.69, 5.1], [9.91, 4.67, 6.05], [1.97, 0.15, 9.87], [6.14, 7.77, 9.7], [10.82, 2.14, 4.6], [8.27, 4.63, 3.22], [8.07, 1.66, 6.12], [2.1, 5.77, 5.79], [7.26, 4.93, 7.96], [3.68, 8.2, 3.28]], "O": [[10.64, 6.73, 10.03], [8.88, 3.79, 1.42], [2.79, 9.91, 4.13], [9.74, 5.85, 4.22], [7.33, 6.55, 3.91], [8.97, 3.17, 4.59], [1.86, 7.17, 4.0], [4.65, 10.24, 6.67], [1.81, 1.43, 0.77], [6.92, 0.68, 4.7], [0.83, 4.3, 1.56], [6.2, 4.44, 6.09], [10.06, 9.09, 8.2], [9.43, 9.56, 0.44], [7.89, 6.77, 9.19], [9.84, 0.52, 5.51], [0.47, 9.43, 2.4], [8.18, 4.02, 9.73], [2.16, 7.76, 6.72], [4.78, 7.86, 5.23], [2.45, 6.56, 9.27], [0.35, 3.59, 9.71], [4.25, 8.97, 9.28], [3.38, 1.81, 7.44], [8.47, 6.2, 6.7], [3.18, 4.49, 7.27], [1.09, 4.3, 4.43], [0.53, 5.62, 7.19], [9.31, 1.5, 10.6], [6.24, 1.7, 7.27], [3.54, 9.31, 1.32], [5.25, 6.68, 7.98], [5.01, 6.74, 2.64], [0.69, 1.05, 8.61], [1.42, 9.03, 10.16], [4.4, 2.25, 4.93], [7.12, 9.29, 8.49], [7.64, 8.59, 5.79], [8.57, 3.45, 7.19], [5.47, 3.95, 8.62], [1.94, 1.58, 4.08], [8.45, 8.76, 3.11], [5.66, 9.35, 3.07], [1.81, 6.99, 1.1], [1.39, 10.38, 6.47], [3.91, 0.85, 10.06], [4.63, 6.4, 10.68], [10.52, 1.24, 2.61], [7.29, 0.93, 1.93], [4.34, 1.19, 2.08], [0.25, 2.85, 6.66], [3.7, 5.12, 4.68], [10.2, 8.11, 5.71], [6.6, 0.56, 10.22], [3.5, 3.93, 1.87], [2.96, 3.85, 9.98], [6.26, 4.0, 3.18], [8.95, 0.72, 7.96], [9.92, 6.72, 1.66], [7.18, 6.08, 1.2], [6.54, 8.8, 0.59], [5.58, 3.23, 0.41]], "Sn": [[0.05, 8.22, 0.76], [4.87, 3.11, 6.78], [4.07, 5.3, 8.95], [3.15, 7.96, 10.72], [3.72, 2.45, 0.51], [6.83, 7.77, 2.3], [8.45, 8.04, 7.51]]}}, "density": {"method": "The volume that VASP's r²SCAN+rVV10 gave after the learned potential's quench.", "known_error": "It was 4% from the measured density (root mean square) in 45 oxide glasses and dense films.", "g_per_cm3": 7.02}, "thermal_conductivity": {"method": "Calculated by the harmonic theory of Allen and Feldman, in r²SCAN+rVV10 without spin, by our plane-wave PAW DFT code. That relaxed the cell's atoms again at its volume, to 0.003 eV/Å, and found its force constants by perturbation theory, at 500 eV and Γ. They were interpolated to 4×4×4 wavevectors, with the long-ranged forces of the Born charges. A mode's diffusivity sums its couplings to the others by the heat flux, and we gave that sum's delta function a Gaussian's standard deviation of 1 meV, which is four spacings of the lower half of the modes. The modes have Bose–Einstein statistics, and the structure is frozen at every temperature. Anharmonicity, the long free paths of sound waves, any electrons' heat and a film's interfaces are left out.", "known_error": "It usually reads low, and it failed its check on films. For about 55 bulk oxide glasses at room temperature, it gave a median 0.8 of the measured value, and 0.65 to 1.1 for eight in ten. About a quarter of those were measured as diffusivities, which we multiplied by our own heat capacities. For 19 oxide and nitride films the median was 0.8 too, but that range was 0.5 to 1.6, and it predicted the changes between one laboratory's films no better than assuming none. In–Zn and In–Ga–Zn oxides read 0.45 to 0.75, and no oxide of Hf or Zr could be checked. Other temperatures are nearly unchecked, and the cold values can be much lower still, as Si₃N₄'s was at 100 K.", "at_300_k_w_per_m_k": 0.862, "along_x_y_and_z_at_300_k_w_per_m_k": [0.85, 0.891, 0.845], "by_temperature_w_per_m_k": {"100 K": 0.466, "150 K": 0.623, "200 K": 0.733, "250 K": 0.81, "300 K": 0.862, "400 K": 0.925, "500 K": 0.958, "600 K": 0.978}}, "dielectric_response": {"method": "Perturbation theory in r²SCAN+rVV10 by our DFT code, on a shifted 2×2×2 mesh, with the ions' part from the harmonic modes at Γ. One soft mode can dominate that part in a cell.", "known_error": "These weren't themselves checked against measurements. In 356 oxide cells both constants were a median 2% above those of a method in VASP, whose static constant erred by about 25% against measured oxides. That one was 1.6 to 1.8 times too high for five of nine films with much La or Zr, and only 0.4 to 0.6 of the four highest measured constants, those of Nb₂O₅, SrTa₂O₆, LaLuO₃ and a bismuth borate.", "electronic_dielectric_constant": 4.53, "static_dielectric_constant": 18.6, "mean_born_charges_e": {"Ga": 3.2, "In": 3.33, "O": -2.16, "Sn": 3.96}}, "notes_on_the_results": {"remarks": ["2 of the 6 melts showed Bragg peaks at first, and ended amorphous only when cooled again, faster."]}, "run_times": ["r²SCAN+rVV10 relaxation, perturbation theory with a field and Allen–Feldman sums in our DFT code (101 atoms): 742 s on 16 vCPUs (AMD EPYC)."]}